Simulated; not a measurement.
{"formula": "BaAl2O4", "space_group": "P6_322", "property": "electronic permittivity and Born charges", "method": {"name": "HSE06 perturbation theory, with the ions held, on the structure from r²SCAN", "program": "dft", "known_error": "In our tests of HSE06 on 19 crystals without moments, the electronic permittivity was typically 2% from the measured one, and at worst 35% too low."}, "notes": ["The indices and the reflectance, at normal incidence, hold well below the gap and above the vibrations, and the polarisability is by Clausius and Mossotti's relation. A single permittivity is a mean over directions, and the single index and the reflectance follow from the mean electronic permittivity. The principal indices are listed lowest first, and the birefringence is their spread.", "Tensors have x along a and y in the plane of a and b, and a Born tensor is that of the atom at its site's listed position, with a row for each direction of the field. An element's sites are numbered in the structure's order.", "The structure's stability wasn't tested in HSE06.", "The remaining notes are on the crystal's structure and ground state.", "The gap in r²SCAN is typically 20 to 30% too narrow, by our tests."], "values": {"electronic_permittivity": 2.77, "refractive_index": 1.66, "principal_refractive_indices": [1.661, 1.661, 1.672], "birefringence": 0.011, "reflectance_below_the_gap": 0.062, "electronic_polarisability_Å3_per_formula_unit": 9.24, "electronic_permittivity_tensor": [[2.76, 0, 0], [0, 2.76, 0], [0, 0, 2.8]], "born_charges_e": [{"site": "Ba", "mean": 2.64, "tensor": [[2.48, 0, 0], [0, 2.48, 0], [0, 0, 2.97]]}, {"site": "Al", "mean": 2.49, "tensor": [[2.55, -0.02, 0], [0.02, 2.55, 0], [0, 0, 2.37]]}, {"site": "O1", "mean": -1.95, "tensor": [[-1.63, 0, 0], [0, -1.63, 0], [0, 0, -2.58]]}, {"site": "O2", "mean": -1.89, "tensor": [[-1.77, 0, 0], [0, -2.19, 0.32], [0, 0.38, -1.71]]}]}, "measured": ["Measured on BaAl2O4 (P63): refractive index 1.683 (at 589 nm)."], "structure": {"cell": {"a": 5.203, "c": 8.894}, "sites": [["Ba", "2b", 0, 0, 0.25], ["Al", "4f", "1/3", "2/3", 0.0541], ["O", "2c", "1/3", "2/3", 0.25], ["O", "6g", 0.6463, 0, 0]], "relaxed_in": "r²SCAN", "starting_structure": "a calculated one from the Materials Project"}, "ground_state": {"method": "r²SCAN", "program": "dft", "energy_above_hull_meV_per_atom": 0, "magnetic_order": "none"}, "run_times": {"this_property": ["HSE06 single point (14 atoms, 18 k-points): 10 s on 16 vCPUs (AMD EPYC).", "HSE06 DFPT permittivity and Born charges with their ground state (14 atoms, 18 k-points, 32-point k-mesh for the field's response in a reduced basis, 18-point k-mesh for the exact exchange in that response): 7.7 min on 32 vCPUs (Intel Xeon).", "Together these used 4.2 vCPU-hours."]}}